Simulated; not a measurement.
{"formula": "MgZnHfO4", "space_group": "Imma", "property": "electric field gradients and quadrupole couplings", "method": {"name": "r²SCAN", "program": "dft", "known_error": "In our tests on 74 crystals, 83 quadrupole couplings of various elements lay typically 10% from the measured ones, and within 25% four times in five, though small ones can be far off."}, "notes": ["The gradients are for atoms at rest. Vzz is the tensor's principal value of largest size. A coupling is the size of eQVzz/h, for the isotope's tabulated quadrupole moment Q (Stone, IAEA, INDC(NDS)-0833, 2021). A site's number counts its element's sites in the structure's order.", "Spin–orbit coupling is left out, which can move the gradients at and beside Hf. In our tests it moved some heavy elements' by next to nothing, and Bi's in Bi₂Se₃ by over half.", "The remaining notes are on the crystal's structure and ground state.", "The gap in r²SCAN is typically 20 to 30% too narrow, by our tests."], "caution": "Some of these results are doubtful; see the notes after them.", "values": {"sites": {"Mg": {"Vzz_1e21_V_per_m2": 0.84, "asymmetry": 0.2, "isotope": "25Mg", "quadrupole_coupling_size_MHz": 4.05, "highest_NQR_line_MHz": 1.2}, "Zn": {"Vzz_1e21_V_per_m2": -2.71, "asymmetry": 0.79, "Vzz_axis": "along b", "isotope": "67Zn", "quadrupole_coupling_size_MHz": 8.01, "highest_NQR_line_MHz": 2.19}, "Hf": {"Vzz_1e21_V_per_m2": -16.7, "asymmetry": 0.89, "isotope": "177Hf", "quadrupole_coupling_size_MHz": 1357, "highest_NQR_line_MHz": 266}, "O1": {"Vzz_1e21_V_per_m2": 4.99, "asymmetry": 0.21, "isotope": "17O", "quadrupole_coupling_size_MHz": 3.09, "highest_NQR_line_MHz": 0.919}, "O2": {"Vzz_1e21_V_per_m2": 3.64, "asymmetry": 0.09, "isotope": "17O", "quadrupole_coupling_size_MHz": 2.25, "highest_NQR_line_MHz": 0.675}}}, "structure": {"cell": {"a": 6.004, "b": 6.265, "c": 8.649}, "sites": [["Mg", "4c", 0.25, 0.25, 0.25], ["Zn", "4e", 0, 0.25, 0.6385], ["Hf", "4a", 0, 0, 0], ["O", "8h", 0, 0.0181, 0.2378], ["O", "8i", 0.2317, 0.25, 0.0043]], "relaxed_in": "r²SCAN", "starting_structure": "a calculated one from the Alexandria database"}, "ground_state": {"method": "r²SCAN", "program": "dft", "energy_above_hull_meV_per_atom": 59, "magnetic_order": "none"}, "notes_on_the_results": {"notes": ["Where the asymmetry is near 1, Vzz's sign and axis say little."]}, "run_times": {"this_property": ["r²SCAN single point with electric field gradients (14 atoms, 6×6×6 k-mesh): 15 s on 4 vCPUs (AMD EPYC)."]}}